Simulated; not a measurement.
{"formula": "Ba3MgIn2", "space_group": "P4/mmm", "property": "relaxed structure and formation energy", "method": {"name": "r²SCAN", "program": "dft", "known_error": "On alloys and other crystals with few anions or none in our tests, it missed measured formation enthalpies by 0.05 eV per atom and volumes by 1.5% on average. Its competing phases and elements may have used any of our builds. Put on one zero, their energies agreed within 0.13 meV per atom in nine of ten, but about one magnetic run in fifty ended in another state."}, "notes": ["A learned potential took the relaxation's first steps, and DFT finished it. No distortion of lower symmetry was looked for, except any that an order of spins or orbitals brings, so the crystal may be unstable against one.", "The hull is built from a list of measured and predicted phases of these elements, in the same method. Most of those were relaxed by a learned potential and then loosely by DFT, which in a few left the potential's cell as it was.", "The states at the Fermi level are averaged over about 0.1 eV.", "A label such as Ba1 counts that element's sites, in the structure's order.", "The formation energy is relative to bcc Ba, hcp Mg and tetragonal In.", "Our list of phases has no other structure of this formula, so none was compared."], "values": {"formation_energy_eV_per_atom": -0.368, "energy_above_hull_meV_per_atom": 75, "cohesive_energy_eV_per_atom": 2.47, "band_gap_eV": 0.0, "states_at_fermi_level_per_eV_per_atom": 0.82, "unenhanced_sommerfeld_coefficient_mJ_per_K2_per_mol_of_atoms": 1.92, "density_g_per_cm3": 4.63, "volume_Å3_per_atom": 39.84, "magnetic_order": "none", "dimensions_of_bonding": 3, "is_polar": false, "nearest_neighbours_Å": {"Ba–In": 3.66, "Ba–Mg": 3.83}, "neighbours": {"Ba1": "8 In at 3.70 Å and 6 Ba (2 at 4.17 and 4 at 4.28 Å)", "Ba2": "4 In at 3.66 Å, 4 Mg at 3.83 Å and 5 Ba (1 at 4.17 and 4 at 4.28 Å)", "Mg": "8 Ba at 3.83 Å", "In": "8 Ba (4 at 3.66 and 4 at 3.70 Å)"}, "lowest_mixture_of_other_formulas": [{"formula": "Ba2MgIn", "space_group": "Cmcm", "share_of_atoms": 0.667, "formation_energy_eV_per_atom": -0.375, "structure_is_from": "Alexandria"}, {"formula": "BaIn", "space_group": "Cmcm", "share_of_atoms": 0.333, "formation_energy_eV_per_atom": -0.579, "structure_is_from": "the Materials Project"}], "energy_above_that_mixture_meV_per_atom": 75}, "structure": {"cell": {"a": 4.281, "c": 13.044}, "sites": [["Ba", "1a", 0, 0, 0], ["Ba", "2g", 0, 0, 0.32], ["Mg", "1d", 0.5, 0.5, 0.5], ["In", "2h", 0.5, 0.5, 0.1626]], "relaxed_in": "r²SCAN", "before_relaxation": {"source": "a calculated one from the Alexandria database", "space_group": "P4/mmm", "cell": {"a": 4.288, "c": 13.032}, "sites": [["Ba", "1a", 0, 0, 0], ["Ba", "2g", 0, 0, 0.3217], ["Mg", "1d", 0.5, 0.5, 0.5], ["In", "2h", 0.5, 0.5, 0.1627]]}}, "notes_on_the_results": {"notes": ["The relaxed crystal is itself among the listed phases, one from Alexandria.", "No moments survive from a start with parallel spins."]}, "run_times": {"relaxation_and_ground_state": ["The learned potential PET-MAD, first guess at the structure, which DFT may not use (6 atoms): 10 s on 4 vCPUs (AMD EPYC).", "r²SCAN single point, 3 runs (6 atoms): from 6 s (128 k-points, light settings) to 13 s (36 k-points, spin-polarised) on 4 vCPUs (AMD EPYC), summing to 28 s.", "r²SCAN relaxation (6 atoms, 144 k-points, 5 steps): 20 s on 4 vCPUs (AMD EPYC).", "r²SCAN relaxation (6 atoms, 384 k-points, 4 steps): 10 s on 16 vCPUs (AMD EPYC).", "r²SCAN single point with band energies (6 atoms, 243 k-points, bands at 111 k-points): 12 s on 4 vCPUs (AMD EPYC).", "Together these used 7.3 vCPU-minutes."]}}